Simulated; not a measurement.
{"formula": "LaSiP3", "space_group": "P2_1/c", "property": "point defect", "of": {"defect": "interstitial H"}, "method": {"name": "r²SCAN supercell at one k-point, searched from several starting structures in PBEsol, corrected for its size, and set against HSE06's band edges", "program": "VASP 6.6.1, with our DFT code for the band edges and the permittivity, and pydefect 0.10.1 for the correction"}, "notes": ["Charges from +1 to −1 were calculated, in a supercell of 80 atoms whose images lie 11.4 Å apart. There, at one mean-value k-point, away from Γ, VASP relaxed 13 defect structures with PBEsol, and then, with r²SCAN, the best at each charge that the defect held. A relaxation stops, often at its first step in the second functional, once it is predicted to gain under 4 meV more in the first or 8 meV in the second, and that gain is counted. One that runs out of steps may have up to 50 meV left. The size correction (after Kumagai and Oba) uses a static permittivity of 17.0 to 19.3 by axis.", "H₂ is taken as no richer than at 1000 K and 1 bar, and all else is at 0 K.", "Only its likeliest places were calculated, so a lower one may have been missed. Only the nearest neighbours are listed, so longer bonds may be left out."], "caution": "Some of these results are doubtful; see the notes after them.", "values": {"host_band_gap_eV": 1.27, "stable_charges": [1, -1], "transition_levels": [{"charges": "+1/-1", "above_valence_band_eV": 0.98, "below_conduction_band_eV": 0.29}], "formation_energy_with_fermi_level_at_valence_band_top_eV": {"+1": 0.48, "-1": 2.44}, "formation_energy_with_fermi_level_in_mid_gap_eV": 1.11, "growth_for_these_energies": {"favours_the_defect": "most", "chemical_potentials_from_elements_at_0_K_eV": {"H": -0.71}, "in_equilibrium_with": ["H₂ gas at 1000 K and 1 bar"]}}, "structure": {"cell": {"a": 4.359, "b": 12.88, "c": 7.904, "beta": 93.62}, "sites": [["La", "4e", 0.1724, 0.1876, 0.0402], ["Si", "4e", 0.4724, 0.5542, 0.82], ["P", "4e", 0.1601, 0.058, 0.4555], ["P", "4e", 0.3213, 0.7099, 0.7429], ["P", "4e", 0.3321, 0.526, 0.3986]], "relaxed_in": "r²SCAN", "starting_structure": "a calculated one from the Open Quantum Materials Database"}, "ground_state": {"method": "r²SCAN", "program": "our DFT code", "energy_above_hull_meV_per_atom": 5, "magnetic_order": "none"}, "notes_on_the_results": {"notes": ["Aligned by the mean electrostatic potential, HSE06's valence-band top lies 0.26 eV below r²SCAN's, and its conduction-band bottom 0.04 eV above r²SCAN's, whose gap is 0.97 eV with the supercell's settings. Unless it is said below, a deep level stays put while those edges move, so its depth changes by that edge's shift.", "The level (+1/−1) takes more than one electron at once (negative U), and there the charge 0 lies 0.27 eV higher by a hydrogen-like estimate.", "At a charge of +1, it has 1 P at 1.44 Å. At a charge of −1, it has 1 P at 1.64 Å.", "Much of the conduction-band bottom lies on La, whose 4f levels r²SCAN misplaces, so the defect's levels are less sure than usual.", "H is bonded at −1 as it is at +1, so it isn't a hydride there, and the two electrons are on the host.", "The remaining notes are on the crystal's structure and ground state.", "The crystal lies 5 meV per atom above another structure of this formula, one from the Materials Project in space group Pna2_1.", "At its size, the gap in r²SCAN is typically 20 to 40% too narrow, by our tests, and can be under half the real one."], "on_the_method": {"known_error": "This sort of defect wasn't checked systematically, but donors' levels deeper than 0.1 eV were 0.4 eV from measured ones on average, and anion vacancies' 0.6 eV; formation energies were 0.5 eV off for Schottky and Frenkel pairs, nearly all in halides, and a like calculation of neutral oxygen vacancies was 0.8 eV off."}}, "run_times": {"this_property": ["Our DFT code, r²SCAN single point (20 atoms, 24 k-points): 12 s on 4 vCPUs (AMD EPYC).", "Our DFT code, HSE06 single point with band energies (20 atoms, 54 k-points, bands at 5 k-points): 4.9 min on 32 vCPUs (AMD EPYC).", "Our DFT code, r²SCAN single point with band energies (20 atoms, 48 k-points, bands at 4 k-points): 16 s on 4 vCPUs (AMD EPYC).", "Our DFT code, r²SCAN DFPT Γ-point phonons, permittivity and Born charges with their ground state (20 atoms, 56 k-points, further k-points of its own for the field's response): 2.0 min on 16 vCPUs (AMD EPYC).", "pydefect, finite-size charge corrections, 16 runs: 2 to 4 s each on 4 vCPUs, summing to 45 s.", "Its runs, timed or not, include those on the perfect crystal, and any on an element, but not those behind its hull of competing phases."]}}